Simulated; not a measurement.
{"formula": "YTaCo2Sb2", "space_group": "Pmn2_1", "property": "Mössbauer parameters", "of": {"nucleus": "121Sb"}, "method": {"name": "r²SCAN", "program": "dft", "known_error": "In our tests its isomer shifts missed 16 measured ones by 0.5 mm/s on average, and its quadrupole couplings missed 83 measured ones of various elements, three of them Sb's, by 10% in the median."}, "notes": ["The parameters are for atoms at rest. Velocities are for the γ ray of 37.13 keV. The coupling is eQVzz, for the ground level's tabulated quadrupole moment Q of −543 mb (Stone, IAEA, INDC(NDS)-0833, 2021). A site's number counts its element's sites in the structure's order.", "The isomer shift is against InSb, from the density at the nucleus by a straight line that is fitted to the measured shifts of 16 sites. In our tests that line put InSb itself at +0.47 mm/s, and not at zero. How well it ranks similar crystals hasn't been tested.", "Spin–orbit coupling is left out, which can move the gradients at and beside Ta and Sb. In our tests it moved some heavy elements' by next to nothing, and Bi's in Bi₂Se₃ by over half.", "The remaining notes are on the crystal's structure and ground state.", "r²SCAN puts the magnetic metals Cr, Fe and Co too low in energy beside many of their compounds, so one that has been made can seem unstable, most of all where that element is among its competing phases."], "caution": "The crystal's structure or ground state is in some doubt; see the notes after the results.", "values": {"sites": {"Sb1": {"isomer_shift_mm_per_s": 2.53, "quadrupole_coupling_mm_per_s": -3.09, "Vzz_1e21_V_per_m2": 7.05, "asymmetry": 0.68, "Vzz_axis": "at 80° to its shortest bond (to Co)"}, "Sb2": {"isomer_shift_mm_per_s": 2.9, "quadrupole_coupling_mm_per_s": 2.49, "Vzz_1e21_V_per_m2": -5.69, "asymmetry": 0.65, "Vzz_axis": "along b"}}, "mean_isomer_shift_mm_per_s": 2.71}, "structure": {"cell": {"a": 4.288, "b": 8.696, "c": 6.112}, "sites": [["Y", "2a", 0, 0.121, 0], ["Ta", "2a", 0, 0.6199, 0.0133], ["Co", "2a", 0, 0.3911, 0.2719], ["Co", "2a", 0, 0.8445, 0.2309], ["Sb", "2a", 0, 0.1381, 0.4995], ["Sb", "2a", 0, 0.6217, 0.5173]], "relaxed_in": "r²SCAN", "starting_structure": "a calculated one from the Open Quantum Materials Database"}, "ground_state": {"method": "r²SCAN", "program": "dft", "energy_above_hull_meV_per_atom": 86, "magnetic_order": "none"}, "notes_on_the_results": {"notes": ["By Löwdin's projections, Sb1's valence shell holds 1.47 s and 3.75 p electrons, of which the p orbital along the axis of Vzz holds 1.24 electrons, and the two across it 1.26 each on average; Sb2's valence shell holds 1.48 s and 3.70 p electrons, of which the p orbital along the axis of Vzz holds 1.25 electrons, and the two across it 1.23 each on average. These counts move charge from anions to cations, so they compare only between sites with like neighbours, and to about 0.03 electron. In our tests an imbalance of under 0.2 electron followed the gradient poorly. In a few test crystals an s electron was worth about −19 mm/s of shift, and a p electron +1.", "The remaining notes are on the crystal's structure and ground state.", "Without spin–orbit coupling, a narrow gap in r²SCAN of a compound of Sb, Te, Hg or Tl can be too wide as well as too narrow."]}, "run_times": {"this_property": ["r²SCAN single point with electric field gradients (12 atoms, 180 k-points): 44 s on 4 vCPUs (AMD EPYC).", "r²SCAN single point (12 atoms, 180 k-points): 56 s on 4 vCPUs (AMD EPYC).", "Together these used 6.7 vCPU-minutes."]}}